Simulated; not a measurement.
{"series": "Wet etching by HF, with 3 further water molecules: Si(SiH₃)–H, with H or F on the centre", "what_changes": "the number of F groups on the centre", "about": "These values are gathered from the members' own records, and the series may have further members that aren't given here. A pair of members is compared in the methods that have both. The methods disagree on it if two put it in opposite orders, each by more than any stated margin, and it's otherwise too close to tell if one is within that margin. Signs are counted likewise. A percentage is null where the mean size is within the margin. Agreement between methods doesn't show that they're right.", "quantities": [{"quantity": "the free-energy barrier at 25 °C, in kJ/mol, as the largest rise from the separate reactants, their complex or an intermediate", "methods_and_checks": ["Each cluster is a free molecule, whose name gives the bond that breaks after a dash, or as atoms 1 and 2 of its SMILES, and one step's rate isn't a film's etch rate. The functionals' values are def2-TZVPD single points by PySCF 2.15.1, in SMD water unless another continuum is named, on B3LYP-D4's structures, which a learned potential proposed, and with B3LYP-D4's vibrations. Any CCSD(T) is Psi4 1.11's DLPNO, with MP2's correction to the basis limit and ωB97M-V's solvation. The separate reactants are the cluster alone, and the etchant with its waters, each at 1 mol/L but for water, which is pure. Every method's barrier is along the path whose top is the lowest found by ωB97M-V, though it may start from a minimum beside that path, and every method's highest free energy is on that same path, which needn't be the lowest by the other methods. These calculations missed their check against measurements. ωB97M-V's barriers are 13 kJ/mol (17%) off on average for molecules in water, and order 49 of 53 clearly different pairs rightly, but its differences are about as far off as the measured ones are large. Against films' etch rates it's 27 kJ/mol (30%) off for Si, Ge and their compounds, and 44 (54%) too low for metals' oxides. It orders only 24 of 35 clear pairs of films rightly, and wrongly makes nitride faster than silica in dilute HF, and Ge slower than Si in H₂O₂."], "members": [{"member": "SiH₂(SiH₃)–H", "note": "Direct.", "ωB97M-V": 89.5, "PBE0-D3(BJ)": 85.9, "r²SCAN-D4": 76.4, "LC-ωPBE-D3(BJ)": 90.6, "CCSD(T)": 102.4, "ωB97M-V in C-PCM": 96.3}, {"member": "SiH(SiH₃)F–H", "note": "Associative.", "ωB97M-V": 58.3, "PBE0-D3(BJ)": 51.4, "r²SCAN-D4": 39.8, "LC-ωPBE-D3(BJ)": 61.6, "CCSD(T)": 66.9, "ωB97M-V in C-PCM": 65.7}, {"member": "Si(SiH₃)F₂–H", "note": "Associative.", "ωB97M-V": 51.4, "PBE0-D3(BJ)": 45.9, "r²SCAN-D4": 30.1, "LC-ωPBE-D3(BJ)": 56.3, "CCSD(T)": 58.6, "ωB97M-V in C-PCM": 57.8}], "agreement": {"margin": 4.0, "all methods": {"on_each_member's_sign": {"agree": 3, "disagree": 0}, "on_each_pair's_order": {"agree": 3, "disagree": 0}}, "PBE0-D3(BJ) against ωB97M-V": {"on_each_member's_sign": {"agree": 3, "disagree": 0}, "on_each_pair's_order": {"agree": 3, "disagree": 0}, "mean_difference": -5.33, "mean_absolute_difference_as_percent_of_the_mean_size": 8.0, "mean_absolute_difference_in_changes_between_members_as_percent_of_their_mean_size": 8.7}, "r²SCAN-D4 against ωB97M-V": {"on_each_member's_sign": {"agree": 3, "disagree": 0}, "on_each_pair's_order": {"agree": 3, "disagree": 0}, "mean_difference": -17.6, "mean_absolute_difference_as_percent_of_the_mean_size": 26.6, "mean_absolute_difference_in_changes_between_members_as_percent_of_their_mean_size": 21.5}, "LC-ωPBE-D3(BJ) against ωB97M-V": {"on_each_member's_sign": {"agree": 3, "disagree": 0}, "on_each_pair's_order": {"agree": 3, "disagree": 0}, "mean_difference": 3.1, "mean_absolute_difference_as_percent_of_the_mean_size": 4.7, "mean_absolute_difference_in_changes_between_members_as_percent_of_their_mean_size": 10.0}, "CCSD(T) against ωB97M-V": {"on_each_member's_sign": {"agree": 3, "disagree": 0}, "on_each_pair's_order": {"agree": 3, "disagree": 0}, "mean_difference": 9.57, "mean_absolute_difference_as_percent_of_the_mean_size": 14.4, "mean_absolute_difference_in_changes_between_members_as_percent_of_their_mean_size": 15.0}, "ωB97M-V in C-PCM against ωB97M-V": {"on_each_member's_sign": {"agree": 3, "disagree": 0}, "on_each_pair's_order": {"agree": 3, "disagree": 0}, "mean_difference": 6.87, "mean_absolute_difference_as_percent_of_the_mean_size": 10.3, "mean_absolute_difference_in_changes_between_members_as_percent_of_their_mean_size": 2.6}}}, {"quantity": "the path's highest free energy above the separate reactants at 25 °C, in kJ/mol", "methods_and_checks": ["Each cluster is a free molecule, whose name gives the bond that breaks after a dash, or as atoms 1 and 2 of its SMILES, and one step's rate isn't a film's etch rate. The functionals' values are def2-TZVPD single points by PySCF 2.15.1, in SMD water unless another continuum is named, on B3LYP-D4's structures, which a learned potential proposed, and with B3LYP-D4's vibrations. Any CCSD(T) is Psi4 1.11's DLPNO, with MP2's correction to the basis limit and ωB97M-V's solvation. The separate reactants are the cluster alone, and the etchant with its waters, each at 1 mol/L but for water, which is pure. Every method's barrier is along the path whose top is the lowest found by ωB97M-V, though it may start from a minimum beside that path, and every method's highest free energy is on that same path, which needn't be the lowest by the other methods. These calculations missed their check against measurements. ωB97M-V's barriers are 13 kJ/mol (17%) off on average for molecules in water, and order 49 of 53 clearly different pairs rightly, but its differences are about as far off as the measured ones are large. Against films' etch rates it's 27 kJ/mol (30%) off for Si, Ge and their compounds, and 44 (54%) too low for metals' oxides. It orders only 24 of 35 clear pairs of films rightly, and wrongly makes nitride faster than silica in dilute HF, and Ge slower than Si in H₂O₂."], "members": [{"member": "SiH₂(SiH₃)–H", "ωB97M-V": 89.5, "PBE0-D3(BJ)": 85.9, "r²SCAN-D4": 76.4, "LC-ωPBE-D3(BJ)": 90.6, "CCSD(T)": 102.4, "ωB97M-V in C-PCM": 96.3}, {"member": "SiH(SiH₃)F–H", "ωB97M-V": 58.3, "PBE0-D3(BJ)": 51.4, "r²SCAN-D4": 39.8, "LC-ωPBE-D3(BJ)": 61.6, "CCSD(T)": 66.9, "ωB97M-V in C-PCM": 65.7}, {"member": "Si(SiH₃)F₂–H", "ωB97M-V": 51.4, "PBE0-D3(BJ)": 45.9, "r²SCAN-D4": 30.1, "LC-ωPBE-D3(BJ)": 56.3, "CCSD(T)": 58.6, "ωB97M-V in C-PCM": 57.8}], "agreement": {"margin": 4.0, "all methods": {"on_each_member's_sign": {"agree": 3, "disagree": 0}, "on_each_pair's_order": {"agree": 3, "disagree": 0}}, "PBE0-D3(BJ) against ωB97M-V": {"on_each_member's_sign": {"agree": 3, "disagree": 0}, "on_each_pair's_order": {"agree": 3, "disagree": 0}, "mean_difference": -5.33, "mean_absolute_difference_as_percent_of_the_mean_size": 8.0, "mean_absolute_difference_in_changes_between_members_as_percent_of_their_mean_size": 8.7}, "r²SCAN-D4 against ωB97M-V": {"on_each_member's_sign": {"agree": 3, "disagree": 0}, "on_each_pair's_order": {"agree": 3, "disagree": 0}, "mean_difference": -17.6, "mean_absolute_difference_as_percent_of_the_mean_size": 26.6, "mean_absolute_difference_in_changes_between_members_as_percent_of_their_mean_size": 21.5}, "LC-ωPBE-D3(BJ) against ωB97M-V": {"on_each_member's_sign": {"agree": 3, "disagree": 0}, "on_each_pair's_order": {"agree": 3, "disagree": 0}, "mean_difference": 3.1, "mean_absolute_difference_as_percent_of_the_mean_size": 4.7, "mean_absolute_difference_in_changes_between_members_as_percent_of_their_mean_size": 10.0}, "CCSD(T) against ωB97M-V": {"on_each_member's_sign": {"agree": 3, "disagree": 0}, "on_each_pair's_order": {"agree": 3, "disagree": 0}, "mean_difference": 9.57, "mean_absolute_difference_as_percent_of_the_mean_size": 14.4, "mean_absolute_difference_in_changes_between_members_as_percent_of_their_mean_size": 15.0}, "ωB97M-V in C-PCM against ωB97M-V": {"on_each_member's_sign": {"agree": 3, "disagree": 0}, "on_each_pair's_order": {"agree": 3, "disagree": 0}, "mean_difference": 6.87, "mean_absolute_difference_as_percent_of_the_mean_size": 10.3, "mean_absolute_difference_in_changes_between_members_as_percent_of_their_mean_size": 2.6}}}, {"quantity": "the free energy of the whole reaction with the neutral reagent, between separate molecules with no explicit water at 25 °C, in kJ/mol", "methods_and_checks": ["Each cluster is a free molecule, whose name gives the bond that breaks after a dash, or as atoms 1 and 2 of its SMILES, and one step's rate isn't a film's etch rate. The functionals' values are def2-TZVPD single points by PySCF 2.15.1, in SMD water unless another continuum is named, on B3LYP-D4's structures, which a learned potential proposed, and with B3LYP-D4's vibrations. Any CCSD(T) is Psi4 1.11's DLPNO, with MP2's correction to the basis limit and ωB97M-V's solvation. The separate reactants are the cluster alone, and the etchant with its waters, each at 1 mol/L but for water, which is pure.", "Against eight measured equilibria, ωB97M-V's net reactions are 28 kJ/mol (109%) too favourable for the four in which HF replaces a borate's OH, and 6 (47%) off on average for the rest.", "Against the NBS tables (Wagman et al., J. Phys. Chem. Ref. Data 11, Suppl. 2, 1982), ωB97M-V in SMD hydrates a lone HF 14 kJ/mol (43%) too weakly, and a water 4 kJ/mol (16%) too strongly, which by itself makes the side with HF too high."], "members": [{"member": "SiH₂(SiH₃)–H", "ωB97M-V": -80.7, "PBE0-D3(BJ)": -71.2, "r²SCAN-D4": -85.2, "LC-ωPBE-D3(BJ)": -75.5, "CCSD(T)": -79.2, "ωB97M-V in C-PCM": -85.2}, {"member": "SiH(SiH₃)F–H", "ωB97M-V": -108.3, "PBE0-D3(BJ)": -98.9, "r²SCAN-D4": -114.7, "LC-ωPBE-D3(BJ)": -102.4, "CCSD(T)": -107.3, "ωB97M-V in C-PCM": -113.0}, {"member": "Si(SiH₃)F₂–H", "ωB97M-V": -122.0, "PBE0-D3(BJ)": -112.6, "r²SCAN-D4": -129.6, "LC-ωPBE-D3(BJ)": -115.4, "CCSD(T)": -121.9, "ωB97M-V in C-PCM": -126.8}], "agreement": {"margin": 4.0, "all methods": {"on_each_member's_sign": {"agree": 3, "disagree": 0}, "on_each_pair's_order": {"agree": 3, "disagree": 0}}, "PBE0-D3(BJ) against ωB97M-V": {"on_each_member's_sign": {"agree": 3, "disagree": 0}, "on_each_pair's_order": {"agree": 3, "disagree": 0}, "mean_difference": 9.43, "mean_absolute_difference_as_percent_of_the_mean_size": 9.1, "mean_absolute_difference_in_changes_between_members_as_percent_of_their_mean_size": 0.2}, "r²SCAN-D4 against ωB97M-V": {"on_each_member's_sign": {"agree": 3, "disagree": 0}, "on_each_pair's_order": {"agree": 3, "disagree": 0}, "mean_difference": -6.17, "mean_absolute_difference_as_percent_of_the_mean_size": 5.9, "mean_absolute_difference_in_changes_between_members_as_percent_of_their_mean_size": 7.5}, "LC-ωPBE-D3(BJ) against ωB97M-V": {"on_each_member's_sign": {"agree": 3, "disagree": 0}, "on_each_pair's_order": {"agree": 3, "disagree": 0}, "mean_difference": 5.9, "mean_absolute_difference_as_percent_of_the_mean_size": 5.7, "mean_absolute_difference_in_changes_between_members_as_percent_of_their_mean_size": 3.4}, "CCSD(T) against ωB97M-V": {"on_each_member's_sign": {"agree": 3, "disagree": 0}, "on_each_pair's_order": {"agree": 3, "disagree": 0}, "mean_difference": 0.867, "mean_absolute_difference_as_percent_of_the_mean_size": 0.8, "mean_absolute_difference_in_changes_between_members_as_percent_of_their_mean_size": 3.4}, "ωB97M-V in C-PCM against ωB97M-V": {"on_each_member's_sign": {"agree": 3, "disagree": 0}, "on_each_pair's_order": {"agree": 3, "disagree": 0}, "mean_difference": -4.67, "mean_absolute_difference_as_percent_of_the_mean_size": 4.5, "mean_absolute_difference_in_changes_between_members_as_percent_of_their_mean_size": 0.7}}}]}